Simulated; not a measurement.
{"formula": "Ac3Nb2N5S2", "space_group": "I4/mmm", "property": "effective masses", "method": {"name": "r²SCAN without spin–orbit coupling or phonons, as the bare bands' conductivity masses, averaged over each edge's carriers at 300 K", "program": "The DFT code and BoltzTraP2 26.3.1"}, "notes": ["A carrier's mass is the harmonic mean over directions.", "The distance to the next band is the least at one k-point, among the states within 0.1 eV of the edge.", "Values are capped at 50 mₑ. A heavier mass is only rough, and the interpolation's noise can make it far too light.", "Coordinates of k are in the reciprocal axes of the conventional cell."], "caution": "Some of these results are doubtful; see the notes after them.", "values": {"electron_mass_mₑ": 0.17, "electron_masses_by_direction_mₑ": {"in the ab plane": 0.11, "along c": "over 50"}, "electron_density_of_states_mass_mₑ": 0.52, "effective_density_of_conduction_states_at_300_K_per_cm3": 9.5e+18, "conduction_bottom_at": "Γ", "distance_to_the_next_conduction_band_eV": 0.12, "hole_mass_mₑ": 1.2, "hole_masses_by_direction_mₑ": {"in the ab plane": 0.78, "along c": "over 50"}, "hole_density_of_states_mass_mₑ": 2.7, "effective_density_of_valence_states_at_300_K_per_cm3": 1.1e+20, "valence_top_at": "zone-boundary point k = (0.5, 0.5, 0)", "distance_to_the_next_valence_band_eV": 0.0}, "structure": {"cell": {"a": 4.165, "c": 23.845}, "sites": [["Ac", "2a", 0, 0, 0], ["Ac", "4e", 0, 0, 0.1666], ["Nb", "4e", 0, 0, 0.4178], ["N", "2b", 0, 0, 0.5], ["N", "8g", 0, 0.5, 0.0905], ["S", "4e", 0, 0, 0.2993]], "relaxed_in": "r²SCAN", "starting_structure": "a calculated one from the Alexandria database"}, "ground_state": {"method": "r²SCAN", "program": "dft", "energy_above_hull_meV_per_atom": 0, "magnetic_order": "none"}, "notes_on_the_results": {"notes": ["Electrons, whose edge lies at Γ: 0.11 mₑ in the ab plane and over 25000 along c, with a harmonic mean of 0.17. Their density-of-states mass, with all bands and valleys, is 0.52 mₑ. At the edge's own wavevector, the next band lies 0.17 eV higher. Among the states within 0.1 eV of the edge, that vertical distance falls to about 0.12 eV.", "Holes, whose edge lies at the zone-boundary point k = (0.5, 0.5, 0): 0.78 mₑ in the ab plane and 1200 along c, with a harmonic mean of 1.16. Their density-of-states mass, with all bands and valleys, is 2.74 mₑ. At the edge's own wavevector, the next band lies 0.01 eV lower. Among the states within 0.1 eV of the edge, that vertical distance falls to zero.", "The gap of these bands, 0.24 eV, is well under HSE06's with spin–orbit coupling, 0.67, so a light band's mass is probably too light.", "The remaining notes are on the crystal's structure and ground state.", "In r²SCAN, a gap as narrow as this crystal's is often half the real one, or less."], "on_the_method": {"known_error": "These bands' gap is far from HSE06's, which our tests don't cover, and a light band's mass can then be off by a factor of two or more."}}, "run_times": {"this_property": ["r²SCAN single point with band energies, 2 runs (12 atoms, 128 k-points): 24 s (bands at 35 k-points) and 24 s (bands at 1 k-point) on 4 vCPUs (Intel Xeon).", "r²SCAN single point with band energies, 5 runs (12 atoms, 128 k-points): from 15 s (bands at 112 k-points) to 33 s (bands at 320 k-points) on 16 vCPUs (Intel Xeon), summing to 1.9 min.", "BoltzTraP2, band interpolation and Boltzmann transport (12 atoms, 6 bands, 375 irreducible k-points): 8 s on 4 vCPUs (AMD EPYC).", "Together these used 34 vCPU-minutes."]}}